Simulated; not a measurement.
{"formula": "Sr3Mo2O7", "space_group": "I4/mmm", "property": "phonon-limited electrical resistivity", "method": {"name": "An attempt at harmonic phonons and their coupling to the electrons by linear response in r²SCAN, without spin–orbit coupling, and then at the Boltzmann equation, whose result our own script scales to the converged plasma energy", "program": "dft", "known_error": "In our tests it gave 0.35 to 1.6 times the measured resistivities of 37 compounds, and typically 0.85 times."}, "notes": ["The remaining notes are on the crystal's structure and ground state.", "Without a U, r²SCAN can turn an insulating oxide or halide with moments into a metal.", "r²SCAN can give a metal moments that are too large, or that the real one lacks, and can choose the wrong order."], "caution": "Some of these results are doubtful; see the notes after them.", "structure": {"cell": {"a": 3.958, "c": 20.765}, "sites": [["Sr", "2a", 0, 0, 0], ["Sr", "4e", 0, 0, 0.1865], ["Mo", "4e", 0, 0, 0.4023], ["O", "2b", 0, 0, 0.5], ["O", "4e", 0, 0, 0.3033], ["O", "8g", 0, 0.5, 0.097]], "relaxed_in": "r²SCAN", "starting_structure": "a calculated one from the Materials Project"}, "values": {"resistivity_300K_microohm_cm": null}, "ground_state": {"method": "r²SCAN", "program": "dft", "energy_above_hull_meV_per_atom": 0, "magnetic_order": "antiferromagnetic"}, "notes_on_the_results": {"notes": ["No value is given. The ground state has moments, which a run in PBEsol didn't keep, and this calculation is of the crystal without them.", "The run's numbers follow all the same. They may be far off.", "The DFT code relaxed the crystal again in r²SCAN, where its volume is 0.9% smaller. Linear response gave its harmonic phonons and their coupling to the electrons, on a mesh that stands for a supercell 12 Å wide. The electrons' smearing of 0.4 eV, with which the phonons were calculated, can hide a weak charge-density wave. For the sums over the Fermi surface, the phonons and their coupling were interpolated onto a much denser mesh.", "By the Boltzmann equation, phonons give a perfect crystal 24.1 μΩ cm at 300 K, as the inverse of its mean conductivity. It is 16.7 in the plane of a and b, and 241 along c.", "Carriers, in r²SCAN: a plasma energy of 4.00 eV, 0.41 states per eV per atom at the Fermi level, and a root mean square speed of 0.45 × 10⁶ m/s. The plasma energy is a root mean square over directions. It is 4.82 in the plane of a and b, and 1.25 along c.", "Scattering: λ = 0.32, and λ_tr = 0.40 with each collision counted by how much it turns the current. Half of λ_tr comes from phonons under 29.0 meV. The lifetime, by Drude's formula, is 12.7 fs.", "In μΩ cm, the resistivity is 1207 λ_tr over the square of the plasma energy in eV, times 0.83 for how fully 300 K excites the phonons, and times 0.96 for the rest: the current favours the states that scatter least, and the bands change within kT of the Fermi level. With only the temperature and the phonons' excitation changed, as in Ziman's formula, it rises by 0.437% per K at 300 K, and falls to 2.58 μΩ cm at 77 K, where that formula errs high. Half of the resistivity at 77 K comes from phonons under 11.9 meV.", "The mean free path, weighted by the current, is 6.07 nm. A square wire 8 nm wide along a, the best of three directions at right angles, would have 21.7 μΩ cm, if its walls scatter every electron diffusely. Wires in other directions may differ: in our two tests on cubic metals, they gave up to 7% more in NiAl, and about twice as much in ReO₃.", "By Drude's formula, the resistivity is scaled from the plasma energy on the Fermi surface's mesh to the converged one. The mean free path isn't scaled, and its change with the mesh isn't given. With an eighth of the points on the mesh for the Fermi surface, the resistivity comes out 1% lower, and the wire's differs by 1%. The full mesh's density of states is within 3% of the converged one. The phonons' own mesh wasn't refined. The phonons were calculated directly at none of the wavevectors that would double the primitive cell, so an instability there could be missed.", "The remaining notes are on the crystal's structure and ground state.", "In its magnetic order, a distortion strains the crystal by up to 1.0%, which is averaged out in the structure that is given."]}, "run_times": {"this_property": ["r²SCAN single point, 2 runs (12 atoms): 5 s (64 k-points) and 11 s (675 k-points) on 4 vCPUs (AMD EPYC).", "r²SCAN relaxation (12 atoms, 256 k-points, 7 steps): 7 s on 16 vCPUs (AMD EPYC).", "r²SCAN DFPT electron–phonon coupling with its ground state, Boltzmann resistivity and Eliashberg equations (12 atoms, 243 k-points, 9-point q-mesh, 4,608-point fine k- and q-mesh): 29 min on 60 vCPUs (Intel Xeon).", "Together these used 29 vCPU-hours."]}}